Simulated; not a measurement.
{"formula": "GaAl7O12", "space_group": "R-3", "property": "point defect", "of": {"defect": "Ga vacancy"}, "method": {"name": "HSE06 supercell at one k-point, with the atoms relaxed from where r²SCAN left them after a search in PBEsol, and corrected for its size, with r²SCAN's changes of energy in a larger supercell of 160 atoms", "program": "VASP 6.6.1, with our DFT code for the band gap and the permittivities, and pydefect 0.10.1 for the correction", "known_error": "This sort of defect wasn't checked systematically, but donors' levels deeper than 0.1 eV were 0.3 eV from measured ones on average, and anion vacancies' 0.5 eV; it binds localised holes less deeply than our study in r²SCAN, by up to 2 eV in the widest gaps; those tests had no larger supercell and no relaxation in the hybrid."}, "notes": ["Charges from +3 to −3 were calculated, in a supercell of 80 atoms whose images lie 9.6 Å apart. There, at one mean-value k-point, away from Γ, VASP relaxed 56 defect structures with PBEsol, and then, with r²SCAN, the best at each charge that the defect held. A relaxation stops, often at its first step in the second functional, once it is predicted to gain under 4 meV more in the first or 8 meV in the second, and that gain is counted. One that runs out of steps may have up to 50 meV left. The size correction (after Kumagai and Oba) uses a static permittivity of 9.6 to 12.0 by axis.", "At a charge of −1 or above, the vacancy's holes can bond the anions around it in many ways. So further starting structures brought those anions together, or moved one towards the empty site. The most promising new structures, if any, were also relaxed in r²SCAN, and count where it finds them clearly lower. A still lower one isn't ruled out.", "Each charge's spin was chosen at a k-point that splits degenerate levels, and in PBEsol unless another came close there, so a higher one may be the true one. Only the nearest neighbours are listed, so longer bonds may be left out.", "The remaining notes are on the crystal's structure and ground state.", "The gap in r²SCAN is typically 20 to 30% too narrow, by our tests."], "caution": "Some of these results are doubtful; see the notes after them.", "values": {"host_band_gap_eV": 7.45, "stable_charges": [3, 2, 1, -1, -2, -3], "further_charges_may_be_stable": true, "transition_levels": [{"charges": "+3/+2", "above_valence_band_eV": 0.34, "below_conduction_band_eV": 7.11}, {"charges": "+2/+1", "above_valence_band_eV": 0.81, "below_conduction_band_eV": 6.64}, {"charges": "+1/-1", "above_valence_band_eV": 1.62, "below_conduction_band_eV": 5.83}, {"charges": "-1/-2", "above_valence_band_eV": 1.95, "below_conduction_band_eV": 5.5}, {"charges": "-2/-3", "above_valence_band_eV": 2.4, "below_conduction_band_eV": 5.05}], "capture_of_a_carrier": {"charge_before": -2, "captures": "electron", "zero_phonon_line_eV": 5.05, "relaxation_energy_eV": 1.51, "mean_phonon_energy_meV": 80, "huang_rhys_factor": 18.8, "classical_barrier_to_nonradiative_capture_eV": 2.07, "emission_peak_if_radiative_eV": 3.54, "emission_width_at_300_K_eV": 0.86}}, "structure": {"cell": {"a": 9.575, "c": 13.056}, "sites": [["Ga", "6c", 0, 0, 0.1435], ["Al", "6c", 0, 0, 0.3511], ["Al", "18f", 0.0017, 0.5011, 0.1475], ["Al", "18f", 0.0024, 0.5004, 0.3514], ["O", "18f", 0.0005, 0.347, 0.7513], ["O", "18f", 0.0025, 0.1565, 0.2523], ["O", "18f", 0.0138, 0.179, 0.5833], ["O", "18f", 0.0139, 0.8276, 0.0815]], "relaxed_in": "r²SCAN", "starting_structure": "an ordered model of a disordered alloy, made by putting other elements into a structure from the Materials Project or the Crystallography Open Database and relaxing it with the learned potential PET-OMat"}, "ground_state": {"method": "r²SCAN", "program": "our DFT code", "energy_above_hull_meV_per_atom": 8, "magnetic_order": "none"}, "notes_on_the_results": {"notes": ["VASP then relaxed the perfect cell and eight of the defect's structures in HSE06, on the same lattice. The perfect cell's atoms moved by up to 0.01 Å, which gained 0.01 eV, and the defect's structures were given the same moves beforehand. The valence-band top is the perfect cell's highest level, moved by r²SCAN's step from its k-point to the true top. The gap of 7.45 eV is HSE06's by our DFT code on r²SCAN's structure, plus the 0.05 eV by which relaxing widened it at the cell's k-point.", "With r²SCAN, VASP also relaxed the states that are stable or nearly so in a larger supercell, of 160 atoms whose images lie 11.9 Å apart, and corrected them likewise. That changed their energies by +0.10 eV at +1, −0.05 eV at −2 and −0.08 eV at −3. HSE06 wasn't run in that cell, and its energies at those charges are given the same changes.", "As the Fermi level rises through the gap, the defect's charge goes from +3 to +2, then +1, then −1, then −2, then −3. (+3/+2) lies 0.34 eV above the valence-band top and 7.11 eV below the conduction-band bottom. (+2/+1) lies 0.81 eV above the valence-band top and 6.64 eV below the conduction-band bottom. (+1/−1) lies 1.62 eV above the valence-band top and 5.83 eV below the conduction-band bottom. It takes more than one electron at once (negative U), and there the charge 0 lies 0.11 eV higher. (−1/−2) lies 1.95 eV above the valence-band top and 5.50 eV below the conduction-band bottom. (−2/−3) lies 2.40 eV above the valence-band top and 5.05 eV below the conduction-band bottom.", "Counting from the valence-band top, the study from r²SCAN's energies, in HSE06's gap of 7.40 eV on r²SCAN's structure, has (+1/−2) unsettled at 1.42 eV; (−2/−3) at 3.36 eV. That study's energy at a charge of −2 isn't plain r²SCAN's, whose self-interaction tends to spread a carrier. The trapped hole's energy is taken from its orbital, as calculated in the same structure without that carrier. Not all of that study's levels are settled.", "At a charge of −3, its 6 nearest O (at first 1.89 to 2.05 Å away) move about 0.1 Å outwards. At a charge of −2, with one unpaired electron and 73% of the atoms' spin on one O, its 6 nearest O (at first 1.89 to 2.05 Å away) move about 0.1 Å outwards. At a charge of −1, with two unpaired electrons and 74% of the atoms' spin on two O, its 6 nearest O (at first 1.89 to 2.05 Å away) move about 0.1 Å outwards. At a charge of +1, one O atom nearby moves 1.8 Å, into the empty site, and then has 2 O at 1.46 Å. At a charge of +2, with one unpaired electron and 73% of the atoms' spin on one O, one O atom nearby moves 1.9 Å, into the empty site, and then has 2 O at 1.42 to 1.44 Å.", "The defect's own relaxation in HSE06 gained 1.14 eV at +3, 0.20 eV at +2, 0.04 eV at +1, 0.29 eV at 0, 0.31 eV at −1, 0.27 eV at −2 and 0.01 eV at −3. With self-interaction taken out, the study in r²SCAN traps a hole 3.36 eV from the valence-band top, at a charge of −2. Methods can differ by half an eV or more on such a carrier, even on one structure.", "At a charge of −2 the defect can capture an electron from the conduction-band bottom, which frees 5.05 eV. The atoms then move, by 1.4 amu^½ Å in mass-weighted distance, and give 1.51 eV to phonons, so the emission peaks at 3.54 eV. Of that relaxation, 0.49 eV is the correction for the cell's size, mostly for the ions' polarisation beyond it. The motion and its forces are only those within the cell. By the forces that set off that motion, the phonons' mean energy is 80 meV, and so the Huang–Rhys factor is 19. That makes the band 0.82 eV wide at half its height in the cold, and 0.86 eV at 300 K. The two states' parabolas cross 2.1 eV up, which is the classical barrier to capture without light. Any error in HSE06's gap passes into these energies. Stiff modes rule the phonons' mean energy, so the Huang–Rhys factor is a lower bound. In our one test, HSE06 put the emission of C in GaN 0.6 eV too low.", "The study in r²SCAN has these doubts, which the hybrid hasn't tested. With the Fermi level at the valence-band top, Al on Ga's site and a distant vacancy of Al together cost 1.0 eV less, so there this vacancy may turn into such a pair.", "The larger supercell raises the level (+2/+1) by 0.10 eV, or 1% of the gap. That move may be false, since the charge +2 wasn't run there and got no change. HSE06 often makes so wide a gap too narrow, by a few tenths of an eV or, in the widest, by over 2 eV, so levels may lie further from one edge or both than is given, and one just inside the true gap may be missed."]}, "run_times": {"this_property": ["Our DFT code, r²SCAN single point (40 atoms, 32 k-points): 21 s on 4 vCPUs (AMD EPYC 7R32).", "Our DFT code, HSE06 single point with band energies (40 atoms, 3×3×3 k-mesh, bands at 4 k-points): 71 s on 16 vCPUs (AMD EPYC 9R45).", "Our DFT code, r²SCAN single point with band energies (40 atoms, 54 k-points, bands at 4 k-points): 31 s on 4 vCPUs (AMD EPYC 7R43).", "Our DFT code, r²SCAN DFPT Γ-point phonons, permittivity and Born charges with their ground state (40 atoms, 32 k-points, further k-points of its own for the field's response): 69 s on 16 vCPUs (AMD EPYC).", "pydefect, finite-size charge corrections, 82 runs: 1 to 3 s each on 4 vCPUs, summing to 3.1 min.", "Its runs, timed or not, include those on the perfect crystal, and the semilocal search for the defect's structures."]}}